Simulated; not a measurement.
{"formula": "Bi2WO6", "space_group": "Aea2", "property": "surface energy and band edges", "of": {"face": "(1 0 0)", "termination": "half a plane of O, with O at 0.97 Å, Bi at 1.26 Å, W at 1.40 Å, Bi at 1.54 Å, O at 1.83 Å and 4 O at 2.77 Å beneath it as cut"}, "method": {"name": "r²SCAN on a slab, with HSE06 for the band edges that are marked so", "program": "dft", "known_error": "In our tests on ten faces, ionisation energies were on average 0.4 eV off in HSE06 and 0.8 in r²SCAN, and up to 1.1 and 1.7 too low (MgO), and seven faces' affinities 0.3 and 0.4 eV off on average, and up to 0.9 and 1.2; the surface energy is untested."}, "notes": ["The cut leaves half of one plane on each side, and a face that ends in a whole plane can have very different values.", "The cut breaks 13.1 Bi–O (2.25 to 2.52 Å) and 4.4 W–O (2.17 Å) bonds per nm², for the two new faces together.", "The slab is bare and stoichiometric. A learned potential (PET-OMat) chose its cut and starting positions, from which r²SCAN relaxed it, with its middle held. A reconstruction may have been missed."], "structure": {"cell": {"a": 5.496, "b": 16.562, "c": 5.518}, "sites": [["Bi", "8b", 0.0246, 0.1733, 0], ["W", "4a", 0, 0, 0.463], ["O", "8b", 0.0774, 0.1071, 0.3889], ["O", "8b", 0.2341, 0.2494, 0.7131], ["O", "8b", 0.2434, 0.4795, 0.1703]], "relaxed_in": "r²SCAN", "starting_structure": "a calculated one from the Materials Project", "slab": {"atoms": 54, "thickness_A": 16.5, "surface_cell": {"a": 5.52, "b": 8.73, "gamma": 71.6}}}, "values": {"surface_energy_J_per_m2": 0.79, "ionisation_energy_eV": 6.99, "electron_affinity_eV": 4.47, "ionisation_energy_hse06_eV": 7.55, "electron_affinity_hse06_eV": 4.23, "gap_at_face_eV": 2.52, "tensile_surface_stress_averaged_over_directions_N_per_m": 0.3, "outer_atoms_move_out_from_slab_middle_A": {"O": {"least": -0.26, "greatest": -0.12}}}, "ground_state": {"method": "r²SCAN", "program": "dft", "energy_above_hull_meV_per_atom": 0, "magnetic_order": "none"}, "notes_on_the_results": {"notes": ["The values leave out spin–orbit coupling, which takes the crystal's gap from 2.52 to 2.51 eV, and can move both band edges.", "Another cut of this face gives 0.78 J/m².", "The remaining notes are on the crystal's structure and ground state.", "Without spin–orbit coupling, a wide gap in r²SCAN of an oxide of Bi is typically within about 10% of the measured edge of absorption."]}, "run_times": {"this_property": ["The learned potential PET-OMat, first guess at the structure, which DFT may not use (18 atoms): 9 s on 4 vCPUs (Intel Xeon).", "The learned potential PET-OMat, screening and relaxations of candidate slabs, 5 runs (at most 128 atoms): from 96 s (1 face) to 7.2 min (13 faces) on 16 vCPUs (Intel Xeon), summing to 20 min.", "r²SCAN single point, 16 runs: from 22 s (36 atoms, 12 k-points, cell with vacuum) to 37 min (90 atoms, 60 k-points, cell with vacuum) on 16 vCPUs, summing to 97 min.", "r²SCAN single point, 6 runs: from 13 s (18 atoms, 60 k-points) to 56 s (36 atoms, 6 k-points, cell with vacuum) on 4 vCPUs, summing to 3.2 min.", "r²SCAN relaxation in a fixed cell, 6 runs (6 k-points, cell with vacuum): from 2.8 min (54 atoms, 12 steps) to 6.3 min (72 atoms, 12 steps) on 16 vCPUs (AMD EPYC), summing to 26 min.", "r²SCAN single point with band energies, 3 runs (12 k-points, bands at 29 k-points, cell with vacuum): from 2.5 min (54 atoms) to 6.1 min (72 atoms) on 16 vCPUs, summing to 14 min.", "r²SCAN single point with band energies (18 atoms, 36 k-points, bands at 1 k-point): 12 s on 4 vCPUs (AMD EPYC).", "HSE06 single point, 4 runs: from 39 s (18 atoms, 36 k-points) to 16 min (54 atoms, 6 k-points, cell with vacuum) on 16 vCPUs, summing to 27 min.", "Together these used 49 vCPU-hours.", "These runs were for 6 cuts of its faces together."]}}